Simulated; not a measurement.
{"material": "amorphous SiO₂/largely crystalline HfO₂ with an oxide layer of 75% B and 25% Lu", "family": "dipole layers between amorphous silica and largely crystalline hafnia", "design": {"dopant": "Lu", "codopant": "B", "share": 75}, "added_cations_1e14_per_cm2": {"B": 5.44, "Lu": 1.81}, "method": "Learned potentials made this structure. NEP89 quenched the two films, and PET-MAD relaxed them, and then, with every mass set to 25 u, melted the middle of the stack at 5000 K, held it at 3200 K for 4.5 ps, cooled it to 1400 K in 9 ps and then to 100 K, and relaxed it. r²SCAN at 500 eV (PAW, Γ point, dipole correction) then relaxed it for up to 12 steps, towards 0.12 eV/Å. Atoms tagged 0 stayed where the potentials put them, and those tagged 2 moved as one body. The undoped stacks' and crystalline oxides' values were calculated beforehand in the DFT code, with the same PAW files. A threshold shift is the vacuum step of a blank, which is the same stack with a layer of HfO₂, less this stack's.", "check_against_measurements": "This method missed its check: for six elements, differences between mean shifts were 0.32 V off, where 0.25 was allowed and predicting no change gives 0.44. That supports a large change's direction, and not its size. The other quantities are unchecked. No measured shift was compared for B. No measured shift was compared for Lu.", "limits": "There is no silicon channel, gate metal or fixed charge, and the layer was put at the interface by hand. The potentials have no explicit long-range electrostatics. PET-MAD's energies favour large dipoles more than r²SCAN's do, so it probably exaggerates differences between layers. The slab's free faces can set its gap. The melt's height is fixed by an assumed volume for each oxide, which the added thickness mostly repeats.", "note": "This is one small glass. Its step scatters from glass to glass by 0.6 to 1.2 V, depending on the layer, so only the mean of many is a prediction. A state's shares are as the DFT code divides it among the atoms, and another division would give other shares.", "zero_of_the_shifts": "The blank only adds HfO₂ to HfO₂, which should shift nothing, yet its vacuum step lies 0.26 ± 0.05 V from that of the stack with no layer, for an unknown cause. So the zero of these shifts is unsure by about that much, and those from the blank were mostly more negative than the measured ones. This layer's mean shift is negative from the blank and positive from the stack with no layer, so the calculation doesn't show which way it moves a threshold.", "threshold_shift_of_all_cells_V": {"mean": -0.133, "standard_error": 0.079, "cells": 128, "mean_from_the_stack_with_no_layer": 0.132}, "r2SCAN": {"vacuum_step_hafnia_less_silica_eV": -1.764, "slab_gap_eV": 4.033, "highest_filled_state_shares": {"O": 0.93, "Si": 0.03, "Hf": 0.0, "B": 0.01, "Lu": 0.03}, "lowest_empty_state_shares": {"O": 0.39, "Si": 0.0, "Hf": 0.61, "B": 0.0, "Lu": 0.0}, "threshold_shift_V": 0.619, "largest_force_left_eV_per_angstrom": 0.087, "dopants": {"B": {"effective_coordination_number": 2.96, "oxygen_bond_angstrom": 1.371, "share_of_its_oxygens_on_Si": 0.29, "share_of_its_oxygens_on_Hf": 0.65}, "Lu": {"effective_coordination_number": 4.53, "oxygen_bond_angstrom": 2.185, "share_of_its_oxygens_on_Si": 0.6, "share_of_its_oxygens_on_Hf": 0.3}}, "Si_O_Si_bridges": 42, "oxygens_on_one_Si": 12, "O_O_bonds": 0}, "structure_from_the_learned_potentials": {"cell_angstrom": [10.5, 10.5, 29.0], "elements": "O O O O O O O O O Si O O Si Si O Si Si Si O O O O O O O Si O O O O O Si O O O O O O O O O O Si Si Si O Si O O O Si O O O Si Si O O Si Si Si O Si O Si Si O O Si O Si Si O Hf O O Hf Hf Hf O O Hf Hf O O O O Hf O O O O Hf Hf Hf Hf Hf O O O O Hf Hf O O O Hf O Hf O O O Hf Hf O O Hf O O Hf O Hf O O O Hf Hf O O O O O O Hf O O O O O O O O O O O O B O O B B B O O O O Lu O B Lu B O O O", "tags": "01101110110101000101001000100111001000011100110111111101000100000100111121112212122111121122111111222112222212221121222222121221111122122212111111111111111111111111", "positions_angstrom": [[2.528, 2.356, 7.886], [4.088, 6.818, 12.252], [2.698, 8.469, 10.763], [9.384, 2.866, 5.613], [4.164, 9.285, 12.855], [2.676, 3.1, 12.229], [0.369, 4.364, 16.323], [5.701, 1.542, 8.271], [4.168, 1.895, 10.39], [1.454, 7.742, 10.033], [9.777, 0.232, 5.882], [1.164, 6.28, 10.702], [1.121, 2.605, 8.66], [4.114, 8.277, 11.528], [4.651, 5.591, 5.343], [5.046, 5.304, 8.497], [5.757, 1.38, 6.658], [9.071, 9.194, 9.831], [10.267, 6.33, 7.698], [8.551, 10.426, 10.772], [6.161, 8.542, 8.0], [0.676, 4.146, 8.503], [6.538, 0.397, 12.596], [8.3, 8.687, 6.331], [2.06, 7.514, 8.484], [2.782, 2.344, 6.267], [2.434, 0.52, 11.857], [6.246, 7.569, 5.558], [6.214, 5.723, 7.465], [7.837, 8.07, 9.851], [0.028, 8.53, 10.266], [10.451, 5.31, 11.106], [2.756, 3.814, 5.579], [6.211, 10.37, 6.184], [8.562, 2.007, 12.509], [10.495, 1.789, 7.818], [9.468, 9.701, 8.337], [2.093, 6.323, 6.174], [4.251, 1.66, 6.045], [5.399, 8.72, 10.654], [1.494, 1.946, 10.056], [7.607, 9.28, 14.709], [6.706, 8.83, 6.504], [8.045, 3.649, 6.199], [7.592, 1.025, 11.584], [3.698, 0.91, 14.18], [3.29, 5.213, 6.162], [9.731, 9.311, 16.315], [6.844, 2.017, 10.528], [5.278, 6.564, 9.524], [2.716, 1.957, 11.125], [5.443, 3.967, 9.336], [9.743, 0.294, 14.113], [0.254, 3.696, 11.207], [1.117, 7.121, 7.212], [9.48, 1.845, 13.827], [1.428, 1.684, 5.618], [7.371, 4.934, 5.371], [9.78, 4.975, 8.464], [2.962, 10.369, 13.207], [6.162, 5.963, 5.86], [6.855, 2.518, 6.223], [9.676, 9.382, 6.766], [8.59, 4.231, 7.639], [10.389, 1.69, 6.186], [6.228, 7.928, 9.49], [3.717, 4.89, 7.692], [0.492, 8.458, 6.521], [9.183, 9.386, 14.783], [9.299, 5.407, 9.959], [5.52, 2.371, 9.652], [1.188, 8.116, 14.296], [3.535, 9.091, 23.657], [3.544, 3.983, 18.089], [3.819, 2.685, 19.585], [4.633, 3.917, 13.861], [1.786, 2.69, 23.227], [1.787, 7.939, 23.224], [10.379, 2.537, 17.084], [7.038, 6.65, 23.593], [7.424, 2.84, 19.766], [3.536, 5.275, 22.126], [5.287, 7.938, 23.225], [1.598, 7.889, 15.896], [7.035, 0.295, 19.983], [6.772, 4.464, 15.035], [5.559, 3.062, 17.611], [0.04, 0.025, 22.126], [0.246, 8.06, 18.874], [2.568, 0.158, 17.355], [0.034, 3.841, 23.65], [5.285, 9.405, 21.837], [1.793, 1.337, 19.495], [5.708, 1.865, 19.612], [5.328, 6.429, 19.503], [0.801, 9.242, 17.427], [7.386, 3.013, 16.415], [7.016, 5.479, 19.934], [0.037, 6.651, 23.593], [3.538, 1.401, 23.599], [1.787, 4.154, 21.835], [4.256, 9.5, 18.296], [3.507, 7.022, 16.482], [8.789, 9.409, 21.833], [1.789, 1.428, 21.645], [8.79, 6.68, 21.639], [8.786, 2.688, 23.22], [0.037, 9.092, 23.651], [8.86, 1.123, 19.452], [7.034, 3.839, 23.646], [5.283, 1.426, 21.639], [7.038, 1.399, 23.59], [8.736, 4.429, 19.424], [1.493, 6.687, 19.486], [5.286, 6.677, 21.641], [0.27, 0.689, 17.944], [5.285, 2.689, 23.22], [8.786, 4.158, 21.832], [8.792, 1.429, 21.637], [0.036, 5.274, 22.125], [1.789, 6.676, 21.642], [7.037, 0.023, 22.124], [0.117, 0.255, 20.15], [3.537, 3.842, 23.652], [8.4, 1.624, 17.529], [7.036, 5.274, 22.125], [3.537, 0.024, 22.13], [0.001, 5.408, 19.959], [1.98, 7.016, 13.398], [8.455, 4.312, 17.505], [3.482, 5.501, 19.907], [3.36, 0.06, 19.918], [1.789, 9.403, 21.833], [8.788, 7.941, 23.221], [2.765, 8.049, 18.342], [3.536, 6.65, 23.597], [0.037, 1.4, 23.596], [5.284, 4.156, 21.83], [4.695, 5.784, 17.648], [7.037, 9.09, 23.65], [1.492, 1.746, 15.836], [10.096, 8.199, 14.05], [3.708, 2.107, 16.552], [5.545, 8.284, 19.134], [1.791, 9.582, 13.966], [10.164, 5.158, 12.756], [0.067, 3.826, 12.549], [2.748, 4.517, 15.976], [5.975, 1.565, 15.757], [5.696, 4.24, 14.41], [3.362, 6.784, 13.425], [1.564, 4.831, 16.609], [5.256, 0.746, 17.901], [1.912, 5.632, 17.733], [8.99, 2.516, 15.24], [3.971, 6.63, 14.611], [5.812, 10.276, 14.373], [4.505, 8.722, 16.429], [2.553, 1.29, 16.557], [2.766, 2.918, 14.274], [5.111, 1.769, 16.875], [1.761, 2.921, 18.186], [10.002, 2.815, 19.247], [0.28, 2.834, 13.488]]}, "structure_after_r2SCAN": {"cell_angstrom": [10.5, 10.5, 29.0], "elements": "O O O O O O O O O Si O O Si Si O Si Si Si O O O O O O O Si O O O O O Si O O O O O O O O O O Si Si Si O Si O O O Si O O O Si Si O O Si Si Si O Si O Si Si O O Si O Si Si O Hf O O Hf Hf Hf O O Hf Hf O O O O Hf O O O O Hf Hf Hf Hf Hf O O O O Hf Hf O O O Hf O Hf O O O Hf Hf O O Hf O O Hf O Hf O O O Hf Hf O O O O O O Hf O O O O O O O O O O O O B O O B B B O O O O Lu O B Lu B O O O", "tags": "01101110110101000101001000100111001000011100110111111101000100000100111121112212122111121122111111222112222212221121222222121221111122122212111111111111111111111111", "positions_angstrom": [[2.528, 2.356, 7.886], [4.195, 6.818, 12.199], [2.708, 8.465, 10.775], [9.384, 2.866, 5.613], [4.217, 9.282, 12.825], [2.717, 3.126, 12.2], [0.423, 4.235, 16.382], [5.701, 1.542, 8.271], [4.176, 1.865, 10.389], [1.465, 7.741, 10.031], [9.777, 0.232, 5.882], [1.183, 6.272, 10.685], [1.121, 2.605, 8.66], [4.148, 8.28, 11.496], [4.651, 5.591, 5.343], [5.046, 5.304, 8.497], [5.757, 1.38, 6.658], [9.084, 9.187, 9.829], [10.267, 6.33, 7.698], [8.579, 10.428, 10.764], [6.161, 8.542, 8.0], [0.676, 4.146, 8.503], [6.615, 0.34, 12.62], [8.3, 8.687, 6.331], [2.06, 7.514, 8.484], [2.782, 2.344, 6.267], [2.44, 0.545, 11.915], [6.246, 7.569, 5.558], [6.214, 5.723, 7.465], [7.852, 8.064, 9.847], [0.04, 8.524, 10.266], [10.465, 5.31, 11.099], [2.756, 3.814, 5.579], [6.211, 10.37, 6.184], [8.584, 2.005, 12.509], [10.495, 1.789, 7.818], [9.468, 9.701, 8.337], [2.093, 6.323, 6.174], [4.251, 1.66, 6.045], [5.408, 8.753, 10.608], [1.504, 1.936, 10.057], [7.766, 9.271, 14.742], [6.706, 8.83, 6.504], [8.045, 3.649, 6.199], [7.62, 1.011, 11.584], [3.762, 0.881, 14.206], [3.29, 5.213, 6.162], [9.987, 9.392, 16.227], [6.836, 1.994, 10.546], [5.295, 6.562, 9.526], [2.73, 1.954, 11.122], [5.442, 3.96, 9.336], [9.871, 0.226, 13.941], [0.277, 3.697, 11.195], [1.117, 7.121, 7.212], [9.561, 1.789, 13.776], [1.428, 1.684, 5.618], [7.371, 4.934, 5.371], [9.78, 4.975, 8.464], [3.018, 10.348, 13.222], [6.162, 5.963, 5.86], [6.855, 2.518, 6.223], [9.676, 9.382, 6.766], [8.59, 4.231, 7.639], [10.389, 1.69, 6.186], [6.246, 7.925, 9.481], [3.717, 4.89, 7.692], [0.492, 8.458, 6.521], [9.35, 9.363, 14.729], [9.304, 5.403, 9.963], [5.524, 2.363, 9.654], [1.297, 8.024, 14.267], [3.541, 9.031, 23.699], [3.619, 3.866, 18.07], [3.894, 2.686, 19.639], [4.764, 3.816, 13.872], [1.792, 2.63, 23.269], [1.793, 7.879, 23.267], [10.561, 2.362, 17.078], [7.044, 6.59, 23.636], [7.468, 2.735, 19.78], [3.541, 5.215, 22.169], [5.292, 7.878, 23.268], [1.714, 7.717, 15.846], [7.031, 0.215, 20.035], [6.965, 4.236, 14.985], [5.665, 2.945, 17.632], [0.046, -0.035, 22.168], [0.365, 7.993, 18.837], [2.816, -0.144, 16.902], [0.04, 3.781, 23.693], [5.291, 9.345, 21.88], [1.788, 1.359, 19.591], [5.731, 1.782, 19.643], [5.363, 6.34, 19.541], [1.021, 9.137, 17.372], [7.524, 2.848, 16.442], [7.049, 5.378, 19.981], [0.043, 6.591, 23.635], [3.544, 1.341, 23.642], [1.793, 4.094, 21.877], [4.329, 9.378, 18.219], [3.614, 6.863, 16.442], [8.795, 9.349, 21.876], [1.794, 1.368, 21.687], [8.796, 6.62, 21.681], [8.792, 2.628, 23.262], [0.043, 9.032, 23.693], [8.852, 1.052, 19.523], [7.04, 3.779, 23.688], [5.289, 1.366, 21.681], [7.044, 1.339, 23.632], [8.784, 4.329, 19.443], [1.54, 6.59, 19.487], [5.292, 6.617, 21.684], [0.696, 0.589, 17.978], [5.291, 2.629, 23.262], [8.792, 4.098, 21.874], [8.798, 1.369, 21.68], [0.042, 5.214, 22.167], [1.795, 6.616, 21.684], [7.043, -0.037, 22.166], [0.087, 0.213, 20.185], [3.542, 3.782, 23.695], [8.602, 1.468, 17.552], [7.041, 5.214, 22.167], [3.542, -0.036, 22.173], [0.03, 5.343, 19.988], [2.09, 6.958, 13.336], [8.47, 4.195, 17.547], [3.501, 5.484, 19.961], [3.308, 0.021, 19.827], [1.795, 9.343, 21.875], [8.794, 7.881, 23.264], [2.839, 7.954, 18.262], [3.542, 6.59, 23.639], [0.043, 1.34, 23.639], [5.29, 4.096, 21.873], [4.758, 5.645, 17.686], [7.043, 9.03, 23.692], [1.623, 1.676, 15.78], [10.203, 8.12, 14.025], [3.8, 2.031, 16.591], [5.545, 8.199, 19.211], [1.898, 9.502, 13.993], [10.192, 5.167, 12.748], [0.094, 3.832, 12.541], [2.779, 4.518, 15.915], [6.074, 1.43, 15.805], [5.865, 4.074, 14.382], [3.471, 6.735, 13.372], [1.608, 4.766, 16.612], [5.313, 0.657, 17.941], [1.978, 5.538, 17.741], [9.11, 2.334, 15.255], [4.082, 6.549, 14.553], [5.909, 10.16, 14.394], [4.728, 8.505, 16.435], [2.726, 1.107, 16.375], [2.841, 2.914, 14.239], [5.201, 1.682, 16.91], [1.839, 2.88, 18.209], [10.08, 2.706, 19.285], [0.318, 2.837, 13.472]]}, "run_times": ["melt and quench of 2 cells with the learned potential PET-MAD, 64 runs (164 atoms): 1,990 to 3,538 s each on 4 vCPUs (AMD EPYC, Intel Xeon).", "r²SCAN relaxation, 128 runs (164 atoms): 103 to 1,039 s each on 16 vCPUs (AMD EPYC, Intel Xeon).", "HSE06 single point, 4 runs (164 atoms): 439 to 869 s each on 16 vCPUs (AMD EPYC, Intel Xeon)."]}